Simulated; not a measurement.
{"pair": "Ge–Ag", "atomic_numbers": [32, 47], "series": ["Short-range repulsion between Ge and another atom", "Short-range repulsion between Ag and another atom"], "about": "The energy of two neutral atoms as they're pushed together, over that of the separate atoms in the same method. It sets how an ion scatters and slows in plasma etching, sputtering and implantation. Each value is that of the lowest electronic state found with the nuclei at rest. A real collision can be too fast to stay in that state, and can eject electrons, and in a solid the neighbours change the last few eV.", "method": "All-electron calculations in PySCF, spin-unrestricted, with scalar relativity (spin-free X2C), Gaussian nuclei, density fitting and no spin–orbit coupling. The basis is Dyall's uncontracted all-electron triple-zeta one, to which we added even-tempered diffuse functions, and d and f functions in its gaps. It has no counterpoise correction. Of the functionals, r²SCAN is the main one, and only ωB97M-V has a term for dispersion.", "search": "At each distance r²SCAN searched the spins and the numbers of filled σ, π, δ and φ orbitals, in the like double-zeta basis, with real orbitals and the symmetry C2v. It moved one electron at a time, tried the neighbouring distances' configurations and orbitals, and tried opposite spins on the two atoms. The other methods ranked up to twelve of its configurations within 2 eV of its lowest, in that basis. Its own lowest few and each of theirs were then run in the triple-zeta basis, where each method gives its lowest. They all start from r²SCAN's orbitals, so they can miss a state that it puts higher or lacks, as where Hartree–Fock would part the two spins further, or slide into another of the same symmetry. No solution's stability was tested, so one may be a saddle point, and too high. For each free atom, up to eight within 2 eV were run in every method. A d-block atom was also run from every high-spin filling of its s and d orbitals, and of their hybrids. Under about 100 eV, Hartree–Fock then made a like search of its own for the pair, and gives the lower of its two results. MP2 and CCSD(T) weren't run on that search's states.", "correlated_methods": "CCSD(T) is unrestricted MP2 in the triple-zeta basis, plus the difference between CCSD(T) and MP2 in the double-zeta one, without its highest empty orbitals. For the pair it's the lowest over the configurations that are lowest in r²SCAN, ωB97M-V or MP2. A run with an amplitude over 0.6 has broken down, and isn't counted, for the pair or for an atom. CCSD(T) also needs the same Hartree–Fock determinant in both bases. So under 100 eV it isn't given where a jump in the difference between their MP2 correlation energies suggests otherwise, as at about 0.2% of points. MP2 and CCSD(T) correlate the outer 31 of the 79 electrons, and are given only at distances where a gap still lies between those and the rest. In MP2 tests of four heavy pairs that freeze shallow shells, that raised the repulsion by up to 4% at 20 to 110 eV, and by up to 16% at a few eV.", "formulas": "ZBL, Kr–C and Molière aren't calculations of this pair. They're the general screened Coulomb formulas that simulators of sputtering and implantation use, with the last two on Firsov's screening length, as in SDTrimSP's manual (Mutzke et al., report IPP 2019-02).", "numerical_checks": "A sample of 89 pairs was searched again, about twice as widely. Atoms with open d shells are the hardest to search, and there is one such atom in 39 of those pairs, and two in 14. Of the sample's 1845 distances, the second search was over 0.05 eV lower at 5 (at worst by 0.08 eV, for Mg–La at 2.2 Å, or 4% of its energy of 2.11 eV), and the first at 4 (at worst by 0.12 eV, for Br–Zr at 2 Å, or 7.1% of its energy of -1.67 eV). At 24 test geometries of 12 pairs, a much finer grid, exact integrals on the same density, and dropping fewer nearly dependent functions each moved r²SCAN's repulsion by at most 0.004 eV, and at most 0.7%.", "lab_check": "This sort of pair hasn't been checked against measurements, which we have only for pairs of noble gases. Pairs of noble gases missed our check against 26 curves of 14 pairs, which were fitted to the scattering of fast beams between 1954 and 1974, and mostly come from one review (Leonas, Sov. Phys. Usp. 15, 266 (1973)). At the middles of those curves, from 0.4 to 78 eV, r²SCAN's closest approach is off by a mean 5.4% (the mark was 5%, the signed mean is +3.7% and the worst 13%), CCSD(T)'s by 5.4% and the ZBL formula's by 9.7%. In its changes between pairs, of a mean 0.61 Å, r²SCAN is off by 21% (the mark was a third), with the right sign in 219 of the 222 over 0.1 Å.", "free_atoms_in_r²SCAN": {"Ge": {"spin": 2, "highest_filled_level_eV": -4.69}, "Ag": {"spin": 1, "highest_filled_level_eV": -4.94}}, "energies_eV": [{"distance_Å": 0.3, "r²SCAN": 9306.6, "LDA": 9284.3, "PBE0": 9302.3, "ωB97M-V": 9307.2, "Hartree–Fock": 9319.0, "ZBL": 9457.2, "Kr–C": 9112.0, "Molière": 9603.4}, {"distance_Å": 0.35, "r²SCAN": 6220.3, "LDA": 6201.8, "PBE0": 6216.3, "ωB97M-V": 6220.7, "Hartree–Fock": 6228.1, "ZBL": 6352.8, "Kr–C": 6124.2, "Molière": 6742.8}, {"distance_Å": 0.4, "r²SCAN": 4357.0, "LDA": 4341.6, "PBE0": 4353.9, "ωB97M-V": 4357.7, "Hartree–Fock": 4363.8, "ZBL": 4415.9, "Kr–C": 4248.7, "Molière": 4884.1}, {"distance_Å": 0.45, "r²SCAN": 3134.2, "LDA": 3122.0, "PBE0": 3132.6, "ωB97M-V": 3135.4, "Hartree–Fock": 3142.5, "ZBL": 3154.7, "Kr–C": 3023.9, "Molière": 3617.4}, {"distance_Å": 0.5, "r²SCAN": 2229.6, "LDA": 2220.2, "PBE0": 2228.3, "ωB97M-V": 2230.6, "Hartree–Fock": 2234.0, "ZBL": 2304.5, "Kr–C": 2198.3, "Molière": 2723.4}, {"distance_Å": 0.6, "r²SCAN": 1192.9, "LDA": 1186.5, "PBE0": 1192.5, "ωB97M-V": 1193.9, "Hartree–Fock": 1196.1, "ZBL": 1295.7, "Kr–C": 1222.6, "Molière": 1598.0}, {"distance_Å": 0.7, "r²SCAN": 696.2, "LDA": 691.3, "PBE0": 696.2, "ωB97M-V": 697.2, "Hartree–Fock": 699.6, "ZBL": 767.7, "Kr–C": 716.7, "Molière": 968.0}, {"distance_Å": 0.8, "r²SCAN": 428.7, "LDA": 424.7, "PBE0": 428.9, "ωB97M-V": 429.7, "Hartree–Fock": 432.5, "MP2": 428.3, "CCSD(T)": 429.0, "ZBL": 472.9, "Kr–C": 436.8, "Molière": 599.3}, {"distance_Å": 0.9, "r²SCAN": 270.1, "LDA": 266.7, "PBE0": 270.6, "ωB97M-V": 271.1, "Hartree–Fock": 274.3, "MP2": 270.1, "CCSD(T)": 270.7, "ZBL": 300.3, "Kr–C": 274.0, "Molière": 377.2}, {"distance_Å": 1.0, "r²SCAN": 169.2, "LDA": 166.5, "PBE0": 169.9, "ωB97M-V": 170.5, "Hartree–Fock": 173.5, "MP2": 168.8, "CCSD(T)": 169.9, "ZBL": 195.6, "Kr–C": 175.7, "Molière": 240.4}, {"distance_Å": 1.1, "r²SCAN": 104.3, "LDA": 102.3, "PBE0": 105.0, "ωB97M-V": 105.5, "Hartree–Fock": 107.4, "MP2": 103.9, "CCSD(T)": 104.8, "ZBL": 130.2, "Kr–C": 114.5, "Molière": 154.7}, {"distance_Å": 1.2, "r²SCAN": 64.43, "LDA": 62.88, "PBE0": 65.05, "ωB97M-V": 65.45, "Hartree–Fock": 66.92, "MP2": 64.09, "CCSD(T)": 64.76, "ZBL": 88.3, "Kr–C": 75.55, "Molière": 100.4}, {"distance_Å": 1.3, "r²SCAN": 39.9, "LDA": 38.63, "PBE0": 40.5, "ωB97M-V": 40.83, "Hartree–Fock": 42.14, "MP2": 39.61, "CCSD(T)": 40.22, "ZBL": 60.96, "Kr–C": 50.36, "Molière": 65.65}, {"distance_Å": 1.4, "r²SCAN": 24.64, "LDA": 23.32, "PBE0": 25.2, "ωB97M-V": 25.5, "Hartree–Fock": 26.76, "MP2": 24.4, "CCSD(T)": 24.96, "ZBL": 42.76, "Kr–C": 33.83, "Molière": 43.17}, {"distance_Å": 1.5, "r²SCAN": 15.02, "LDA": 13.62, "PBE0": 15.55, "ωB97M-V": 15.75, "Hartree–Fock": 17.08, "MP2": 14.6, "CCSD(T)": 15.19, "ZBL": 30.44, "Kr–C": 22.87, "Molière": 28.53}, {"distance_Å": 1.6, "r²SCAN": 8.721, "LDA": 7.435, "PBE0": 9.231, "ωB97M-V": 9.407, "Hartree–Fock": 10.88, "MP2": 8.347, "CCSD(T)": 8.899, "ZBL": 21.96, "Kr–C": 15.55, "Molière": 18.94}, {"distance_Å": 1.8, "r²SCAN": 2.062, "LDA": 0.966, "PBE0": 2.505, "ωB97M-V": 2.633, "Hartree–Fock": 4.223, "MP2": 1.817, "CCSD(T)": 2.259, "ZBL": 11.84, "Kr–C": 7.277, "Molière": 8.443}, {"distance_Å": 2.0, "r²SCAN": -0.652, "LDA": -1.59, "PBE0": -0.286, "ωB97M-V": -0.204, "Hartree–Fock": 1.325, "MP2": -0.742, "CCSD(T)": -0.458, "ZBL": 6.638, "Kr–C": 3.452, "Molière": 3.81}, {"distance_Å": 2.2, "r²SCAN": -1.653, "LDA": -2.461, "PBE0": -1.363, "ωB97M-V": -1.32, "Hartree–Fock": 0.073, "MP2": -1.615, "CCSD(T)": -1.471, "ZBL": 3.839, "Kr–C": 1.655, "Molière": 1.737}], "closest_approach": {"about": "The turning point of a head-on collision with that energy in the centre-of-mass frame, by interpolating each method's energies.", "values": [{"energy_eV": 1, "distance_Å": {"r²SCAN": 1.858, "LDA": 1.798, "PBE0": 1.885, "ωB97M-V": 1.892, "Hartree–Fock": 2.031, "MP2": 1.846, "CCSD(T)": 1.871, "ZBL": 2.728, "Kr–C": 2.338, "Molière": 2.342}, "formulas'_errors_in_%_of_r²SCAN's_distance": {"ZBL": 46.8, "Kr–C": 25.8, "Molière": 26.0}, "of_the_methods_but_Hartree–Fock": {"spread_in_%_of_r²SCAN's_distance": 5.1, "against_ZBL": "all stop the atoms closer together"}}, {"energy_eV": 3, "distance_Å": {"r²SCAN": 1.758, "LDA": 1.715, "PBE0": 1.777, "ωB97M-V": 1.783, "Hartree–Fock": 1.868, "MP2": 1.747, "CCSD(T)": 1.766, "ZBL": 2.293, "Kr–C": 2.038, "Molière": 2.061}, "formulas'_errors_in_%_of_r²SCAN's_distance": {"ZBL": 30.4, "Kr–C": 15.9, "Molière": 17.2}, "of_the_methods_but_Hartree–Fock": {"spread_in_%_of_r²SCAN's_distance": 3.9, "against_ZBL": "all stop the atoms closer together"}}, {"energy_eV": 10, "distance_Å": {"r²SCAN": 1.576, "LDA": 1.553, "PBE0": 1.585, "ωB97M-V": 1.589, "Hartree–Fock": 1.618, "MP2": 1.569, "CCSD(T)": 1.579, "ZBL": 1.857, "Kr–C": 1.716, "Molière": 1.758}, "formulas'_errors_in_%_of_r²SCAN's_distance": {"ZBL": 17.8, "Kr–C": 8.9, "Molière": 11.5}, "of_the_methods_but_Hartree–Fock": {"spread_in_%_of_r²SCAN's_distance": 2.3, "against_ZBL": "all stop the atoms closer together"}}, {"energy_eV": 30, "distance_Å": {"r²SCAN": 1.359, "LDA": 1.351, "PBE0": 1.363, "ωB97M-V": 1.366, "Hartree–Fock": 1.375, "MP2": 1.358, "CCSD(T)": 1.362, "ZBL": 1.504, "Kr–C": 1.431, "Molière": 1.488}, "formulas'_errors_in_%_of_r²SCAN's_distance": {"ZBL": 10.7, "Kr–C": 5.2, "Molière": 9.4}, "of_the_methods_but_Hartree–Fock": {"spread_in_%_of_r²SCAN's_distance": 1.1, "against_ZBL": "all stop the atoms closer together"}}, {"energy_eV": 100, "distance_Å": {"r²SCAN": 1.109, "LDA": 1.105, "PBE0": 1.11, "ωB97M-V": 1.111, "Hartree–Fock": 1.115, "MP2": 1.108, "CCSD(T)": 1.11, "ZBL": 1.167, "Kr–C": 1.132, "Molière": 1.201}, "formulas'_errors_in_%_of_r²SCAN's_distance": {"ZBL": 5.3, "Kr–C": 2.1, "Molière": 8.3}, "of_the_methods_but_Hartree–Fock": {"spread_in_%_of_r²SCAN's_distance": 0.6, "against_ZBL": "all stop the atoms closer together"}}, {"energy_eV": 300, "distance_Å": {"r²SCAN": 0.877, "LDA": 0.875, "PBE0": 0.878, "ωB97M-V": 0.878, "Hartree–Fock": 0.88, "MP2": 0.877, "CCSD(T)": 0.878, "ZBL": 0.9, "Kr–C": 0.88, "Molière": 0.95}, "formulas'_errors_in_%_of_r²SCAN's_distance": {"ZBL": 2.6, "Kr–C": 0.3, "Molière": 8.4}, "of_the_methods_but_Hartree–Fock": {"spread_in_%_of_r²SCAN's_distance": 0.4, "against_ZBL": "all stop the atoms closer together"}}, {"energy_eV": 1000, "distance_Å": {"r²SCAN": 0.631, "LDA": 0.63, "PBE0": 0.631, "ωB97M-V": 0.632, "Hartree–Fock": 0.632, "ZBL": 0.648, "Kr–C": 0.637, "Molière": 0.693}, "formulas'_errors_in_%_of_r²SCAN's_distance": {"ZBL": 2.7, "Kr–C": 0.8, "Molière": 9.8}, "of_the_methods_but_Hartree–Fock": {"spread_in_%_of_r²SCAN's_distance": 0.2, "against_ZBL": "all stop the atoms closer together"}}, {"energy_eV": 3000, "distance_Å": {"r²SCAN": 0.4565, "LDA": 0.4559, "PBE0": 0.4564, "ωB97M-V": 0.4566, "Hartree–Fock": 0.4569, "ZBL": 0.4578, "Kr–C": 0.4512, "Molière": 0.4827}, "formulas'_errors_in_%_of_r²SCAN's_distance": {"ZBL": 0.3, "Kr–C": -1.2, "Molière": 5.7}, "of_the_methods_but_Hartree–Fock": {"spread_in_%_of_r²SCAN's_distance": 0.1, "against_ZBL": "all stop the atoms closer together"}}]}, "momentum_transfer_cross_section": {"about": "The classical scattering integral of 1 − cos θ over the impact area, at that energy in the centre-of-mass frame, by our own quadrature. A calculated curve counts only where it's positive, so the pair's attraction is left out. The nuclear stopping is the energy that the moving atom loses to one at rest, integrated over the impact area, and so is that area times half its loss in a head-on collision. It's for the elements' mean masses, and leaves out electronic stopping.", "values": [{"energy_eV": 100, "area_Å²": {"r²SCAN": 4.4, "LDA": 4.38, "PBE0": 4.41, "ωB97M-V": 4.42, "Hartree–Fock": 4.44, "MP2": 4.4, "CCSD(T)": 4.41, "ZBL": 4.99, "Kr–C": 4.65, "Molière": 5.16}, "formulas'_errors_in_%_of_r²SCAN's_area": {"ZBL": 13.2, "Kr–C": 5.6, "Molière": 17.2}, "nuclear_stopping": {"Ge on Ag": {"energy_in_the_laboratory_eV": 167, "eV_Å²": {"r²SCAN": 354.0, "ZBL": 401.0}}, "Ag on Ge": {"energy_in_the_laboratory_eV": 249, "eV_Å²": {"r²SCAN": 526.0, "ZBL": 596.0}}}}, {"energy_eV": 300, "area_Å²": {"r²SCAN": 2.87, "LDA": 2.85, "PBE0": 2.87, "ωB97M-V": 2.87, "Hartree–Fock": 2.89, "MP2": 2.87, "CCSD(T)": 2.87, "ZBL": 3.04, "Kr–C": 2.9, "Molière": 3.33}, "formulas'_errors_in_%_of_r²SCAN's_area": {"ZBL": 5.9, "Kr–C": 1.1, "Molière": 16.3}, "nuclear_stopping": {"Ge on Ag": {"energy_in_the_laboratory_eV": 502, "eV_Å²": {"r²SCAN": 692.0, "ZBL": 733.0}}, "Ag on Ge": {"energy_in_the_laboratory_eV": 746, "eV_Å²": {"r²SCAN": 1030.0, "ZBL": 1090.0}}}}, {"energy_eV": 1000, "area_Å²": {"r²SCAN": 1.56, "LDA": 1.55, "PBE0": 1.56, "ωB97M-V": 1.56, "Hartree–Fock": 1.56, "ZBL": 1.64, "Kr–C": 1.57, "Molière": 1.87}, "formulas'_errors_in_%_of_r²SCAN's_area": {"ZBL": 4.8, "Kr–C": 0.9, "Molière": 19.5}, "nuclear_stopping": {"Ge on Ag": {"energy_in_the_laboratory_eV": 1673, "eV_Å²": {"r²SCAN": 1260.0, "ZBL": 1320.0}}, "Ag on Ge": {"energy_in_the_laboratory_eV": 2485, "eV_Å²": {"r²SCAN": 1860.0, "ZBL": 1950.0}}}}, {"energy_eV": 3000, "area_Å²": {"r²SCAN": 0.827, "LDA": 0.825, "PBE0": 0.826, "ωB97M-V": 0.827, "Hartree–Fock": 0.827, "ZBL": 0.851, "Kr–C": 0.824, "Molière": 0.966}, "formulas'_errors_in_%_of_r²SCAN's_area": {"ZBL": 2.9, "Kr–C": -0.3, "Molière": 16.9}, "nuclear_stopping": {"Ge on Ag": {"energy_in_the_laboratory_eV": 5020, "eV_Å²": {"r²SCAN": 2000.0, "ZBL": 2050.0}}, "Ag on Ge": {"energy_in_the_laboratory_eV": 7456, "eV_Å²": {"r²SCAN": 2960.0, "ZBL": 3050.0}}}}]}, "electronic_states": {"about": "In r²SCAN. The screening is the energy as a share of the bare nuclei's repulsion. The spin is the excess of electrons with one spin over those with the other, or 2S. Where S² is well over S(S + 1), the determinant mixes several spin states, and its spin needn't be the true ground state's. Other methods' spins are given where their lowest configuration's differs. A dipole is positive if the second atom's end is. The next configuration's energy is over the lowest's, and is given only where one that was run lies within 1 eV. It has to differ in its numbers of σ, π, δ or φ electrons, or of doubly filled orbitals.", "values": [{"distance_Å": 0.3, "screening": 0.129, "electrons": "30 σ, 34 π, 12 δ, 3 φ", "spin": 3, "S²": 3.76, "highest_filled_level_eV": -4.65, "dipole_D": -1.81, "starts_tried": 18}, {"distance_Å": 0.35, "screening": 0.101, "electrons": "30 σ, 36 π, 12 δ, 1 φ", "spin": 1, "S²": 0.75, "highest_filled_level_eV": -1.7, "dipole_D": -0.52, "starts_tried": 11}, {"distance_Å": 0.4, "screening": 0.0805, "electrons": "31 σ, 36 π, 12 δ", "spin": 1, "S²": 0.75, "highest_filled_level_eV": -2.99, "dipole_D": -1.06, "starts_tried": 10}, {"distance_Å": 0.45, "screening": 0.0651, "electrons": "31 σ, 36 π, 12 δ", "spin": 1, "S²": 0.76, "highest_filled_level_eV": -6.23, "dipole_D": -0.24, "starts_tried": 7}, {"distance_Å": 0.5, "screening": 0.0515, "electrons": "32 σ, 35 π, 12 δ", "spin": 1, "S²": 0.76, "highest_filled_level_eV": -5.63, "dipole_D": -1.48, "starts_tried": 6}, {"distance_Å": 0.6, "screening": 0.033, "electrons": "32 σ, 35 π, 12 δ", "spin": 1, "S²": 0.76, "highest_filled_level_eV": -4.87, "dipole_D": -1.86, "starts_tried": 6}, {"distance_Å": 0.7, "screening": 0.0225, "electrons": "32 σ, 35 π, 12 δ", "spin": 1, "S²": 0.76, "highest_filled_level_eV": -5.14, "dipole_D": -2.16, "starts_tried": 6}, {"distance_Å": 0.8, "screening": 0.0158, "electrons": "32 σ, 35 π, 12 δ", "spin": 1, "S²": 0.76, "highest_filled_level_eV": -5.72, "dipole_D": -1.71, "next_configuration_eV": 0.76, "starts_tried": 6}, {"distance_Å": 0.9, "screening": 0.0112, "electrons": "32 σ, 35 π, 12 δ", "spin": 1, "S²": 0.76, "highest_filled_level_eV": -5.53, "dipole_D": -0.71, "starts_tried": 12}, {"distance_Å": 1.0, "screening": 0.00781, "electrons": "33 σ, 34 π, 12 δ", "spin": 3, "S²": 3.76, "highest_filled_level_eV": -5.06, "dipole_D": -1.3, "next_configuration_eV": 0.7, "starts_tried": 14}, {"distance_Å": 1.1, "screening": 0.0053, "electrons": "33 σ, 34 π, 12 δ", "spin": 3, "S²": 3.76, "highest_filled_level_eV": -5.39, "dipole_D": -0.76, "starts_tried": 11}, {"distance_Å": 1.2, "screening": 0.00357, "electrons": "33 σ, 34 π, 12 δ", "spin": 3, "S²": 3.76, "highest_filled_level_eV": -5.19, "dipole_D": -0.37, "next_configuration_eV": 0.89, "starts_tried": 11}, {"distance_Å": 1.3, "screening": 0.0024, "electrons": "33 σ, 34 π, 12 δ", "spin": 3, "S²": 3.76, "highest_filled_level_eV": -5.03, "dipole_D": 0.0, "next_configuration_eV": 0.52, "starts_tried": 12}, {"distance_Å": 1.4, "screening": 0.00159, "electrons": "33 σ, 34 π, 12 δ", "spin": 3, "S²": 3.76, "highest_filled_level_eV": -4.91, "dipole_D": 0.36, "spin_in_other_methods": {"LDA": 1}, "next_configuration_eV": 0.23, "starts_tried": 13}, {"distance_Å": 1.5, "screening": 0.00104, "electrons": "33 σ, 34 π, 12 δ", "spin": 3, "S²": 3.76, "highest_filled_level_eV": -4.81, "dipole_D": 0.71, "spin_in_other_methods": {"LDA": 1, "ωB97M-V": 1, "MP2": 1, "CCSD(T)": 1}, "next_configuration_eV": 0.0, "starts_tried": 13}, {"distance_Å": 1.6, "screening": 0.000644, "electrons": "34 σ, 33 π, 12 δ", "spin": 1, "S²": 0.76, "highest_filled_level_eV": -4.61, "dipole_D": 0.22, "spin_in_other_methods": {"Hartree–Fock": 3}, "next_configuration_eV": 0.17, "starts_tried": 12}, {"distance_Å": 1.8, "screening": 0.000171, "electrons": "34 σ, 33 π, 12 δ", "spin": 1, "S²": 0.76, "highest_filled_level_eV": -4.5, "dipole_D": 0.69, "spin_in_other_methods": {"Hartree–Fock": 3}, "next_configuration_eV": 0.42, "starts_tried": 12}, {"distance_Å": 2.0, "screening": -6.02e-05, "electrons": "34 σ, 33 π, 12 δ", "spin": 1, "S²": 0.76, "highest_filled_level_eV": -4.45, "dipole_D": 0.95, "spin_in_other_methods": {"Hartree–Fock": 3}, "next_configuration_eV": 0.56, "starts_tried": 12}, {"distance_Å": 2.2, "screening": -0.000168, "electrons": "34 σ, 33 π, 12 δ", "spin": 1, "S²": 0.76, "highest_filled_level_eV": -4.44, "dipole_D": 1.0, "spin_in_other_methods": {"Hartree–Fock": 3}, "next_configuration_eV": 0.64, "starts_tried": 12}]}, "convergence_with_the_basis": [{"distance_Å": 0.45, "r²SCAN_eV": {"double_zeta": 3172.4, "triple_zeta": 3134.2, "quadruple_zeta": 3128.7}, "triple_over_quadruple_in_%": 0.2}, {"distance_Å": 0.9, "r²SCAN_eV": {"double_zeta": 272.9, "triple_zeta": 270.1, "quadruple_zeta": 269.1}, "triple_over_quadruple_in_%": 0.4}, {"distance_Å": 1.4, "r²SCAN_eV": {"double_zeta": 24.89, "triple_zeta": 24.64, "quadruple_zeta": 24.54}, "triple_over_quadruple_in_%": 0.4}, {"distance_Å": 1.8, "r²SCAN_eV": {"double_zeta": 2.146, "triple_zeta": 2.062, "quadruple_zeta": 2.04}, "triple_over_quadruple_in_%": 1.1}], "against_VASP": {"about": "How close VASP's PAW files can come. These are other runs than those above: r²SCAN without spin and with Fermi smearing of 0.3 eV, for the pair and its atoms, so that both codes treat spin and occupations alike. The values are free energies. VASP had its PBE-made files, a cubic box of 11 Å and the stated cutoff. Its error is against PySCF with all electrons, and includes those of its frozen cores, its overlapping spheres, its cutoff and its box, and that of PySCF's basis. The box's reached 3.5% in tests with Cs, at 3 eV. VASP's error is given as a percentage only where the all-electron repulsion is over 3 eV. A null is a run that didn't converge or finish, as VASP's may not where its spheres overlap far.", "values": [{"distance_Å": 1.0, "all_electrons_eV": 169.3, "VASP_eV": {"Ge and Ag at 400 eV": 78.28, "Ge_d and Ag_pv at 400 eV": 118.3, "Ge_sv_GW and Ag_sv_GW at 900 eV": 215.7}, "error_in_%": {"Ge and Ag at 400 eV": -53.8, "Ge_d and Ag_pv at 400 eV": -30.1, "Ge_sv_GW and Ag_sv_GW at 900 eV": 27.4}}, {"distance_Å": 1.1, "all_electrons_eV": 104.7, "VASP_eV": {"Ge and Ag at 400 eV": 54.16, "Ge_d and Ag_pv at 400 eV": 70.84, "Ge_sv_GW and Ag_sv_GW at 900 eV": 122.4}, "error_in_%": {"Ge and Ag at 400 eV": -48.3, "Ge_d and Ag_pv at 400 eV": -32.3, "Ge_sv_GW and Ag_sv_GW at 900 eV": 16.9}}, {"distance_Å": 1.2, "all_electrons_eV": 64.66, "VASP_eV": {"Ge and Ag at 400 eV": 38.06, "Ge_d and Ag_pv at 400 eV": 45.04, "Ge_sv_GW and Ag_sv_GW at 900 eV": 70.95}, "error_in_%": {"Ge and Ag at 400 eV": -41.1, "Ge_d and Ag_pv at 400 eV": -30.3, "Ge_sv_GW and Ag_sv_GW at 900 eV": 9.7}}, {"distance_Å": 1.3, "all_electrons_eV": 39.93, "VASP_eV": {"Ge and Ag at 400 eV": 26.83, "Ge_d and Ag_pv at 400 eV": 30.1, "Ge_sv_GW and Ag_sv_GW at 900 eV": 42.01}, "error_in_%": {"Ge and Ag at 400 eV": -32.8, "Ge_d and Ag_pv at 400 eV": -24.6, "Ge_sv_GW and Ag_sv_GW at 900 eV": 5.2}}, {"distance_Å": 1.4, "all_electrons_eV": 24.46, "VASP_eV": {"Ge and Ag at 400 eV": 18.54, "Ge_d and Ag_pv at 400 eV": 20.43, "Ge_sv_GW and Ag_sv_GW at 900 eV": 25.11}, "error_in_%": {"Ge and Ag at 400 eV": -24.2, "Ge_d and Ag_pv at 400 eV": -16.5, "Ge_sv_GW and Ag_sv_GW at 900 eV": 2.6}}, {"distance_Å": 1.5, "all_electrons_eV": 14.65, "VASP_eV": {"Ge and Ag at 400 eV": 12.23, "Ge_d and Ag_pv at 400 eV": 13.5, "Ge_sv_GW and Ag_sv_GW at 900 eV": 14.88}, "error_in_%": {"Ge and Ag at 400 eV": -16.6, "Ge_d and Ag_pv at 400 eV": -7.9, "Ge_sv_GW and Ag_sv_GW at 900 eV": 1.6}}, {"distance_Å": 1.6, "all_electrons_eV": 8.376, "VASP_eV": {"Ge and Ag at 400 eV": 7.48, "Ge_d and Ag_pv at 400 eV": 8.312, "Ge_sv_GW and Ag_sv_GW at 900 eV": 8.507}, "error_in_%": {"Ge and Ag at 400 eV": -10.7, "Ge_d and Ag_pv at 400 eV": -0.8, "Ge_sv_GW and Ag_sv_GW at 900 eV": 1.6}}, {"distance_Å": 1.8, "all_electrons_eV": 1.747, "VASP_eV": {"Ge and Ag at 400 eV": 1.641, "Ge_d and Ag_pv at 400 eV": 1.866, "Ge_sv_GW and Ag_sv_GW at 900 eV": 1.798}}, {"distance_Å": 2.0, "all_electrons_eV": -0.938, "VASP_eV": {"Ge and Ag at 400 eV": -0.982, "Ge_d and Ag_pv at 400 eV": -0.928, "Ge_sv_GW and Ag_sv_GW at 900 eV": -0.931}}, {"distance_Å": 2.2, "all_electrons_eV": -1.911, "VASP_eV": {"Ge and Ag at 400 eV": -1.942, "Ge_d and Ag_pv at 400 eV": -1.917, "Ge_sv_GW and Ag_sv_GW at 900 eV": -1.915}}]}, "run_times": ["a free atom's levels in PySCF, in r²SCAN and then Hartree–Fock, to choose its frozen core, 2 runs (1 atoms): 3 to 4 s each on 16 vCPUs (AMD EPYC).", "all-electron runs of a free atom in PySCF: a search of its configurations in r²SCAN, and then LDA, PBE0, ωB97M-V, Hartree–Fock, MP2 and CCSD(T), 2 runs (1 atoms): 18 to 75 s each on 16 vCPUs (AMD EPYC).", "all-electron runs of the pair at each distance in PySCF: a search of its configurations in r²SCAN, and then LDA, PBE0, ωB97M-V, Hartree–Fock, MP2 and CCSD(T) (2 atoms): 2,281 s on 32 vCPUs (AMD EPYC).", "a search of the pair's configurations, in all-electron Hartree–Fock in PySCF (2 atoms): 794 s on 16 vCPUs (Intel Xeon).", "all-electron runs of a free atom in PySCF, from each high-spin filling of its s and d orbitals: r²SCAN, LDA, PBE0, ωB97M-V, Hartree–Fock, MP2 and CCSD(T) (1 atoms): 29 s on 16 vCPUs (AMD EPYC).", "all-electron r²SCAN single points without spin in PySCF, of the pair and its atoms (2 atoms): 119 s on 16 vCPUs (AMD EPYC)."]}